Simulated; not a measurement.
{"formula": "Ti2Ru5B4", "space_group": "Pbam", "property": "Mössbauer parameters", "of": {"nucleus": "99Ru"}, "method": {"name": "r²SCAN", "program": "dft", "known_error": "In our tests its isomer shifts missed 11 measured ones by 0.06 mm/s on average, of a range of 1.9."}, "notes": ["The parameters are for atoms at rest. Velocities are for the γ ray of 89.4 keV. The coupling is eQVzz, for the excited level's tabulated quadrupole moment Q of +231 mb (Stone, IAEA, INDC(NDS)-0833, 2021). A site's number counts its element's sites in the structure's order.", "The isomer shift is against Ru metal, from the density at the nucleus by a straight line that is fitted to the measured shifts of 11 sites. Four of those are complex ions, which we calculated in salts of our own choice. We haven't compared this nucleus's calculated couplings with measured ones."], "values": {"sites": {"Ru1": {"isomer_shift_mm_per_s": -0.09, "quadrupole_coupling_mm_per_s": -0.43, "Vzz_1e21_V_per_m2": -5.51, "asymmetry": 0.02, "Vzz_axis": "at 55° to its shortest bond (to B)"}, "Ru2": {"isomer_shift_mm_per_s": -0.1, "quadrupole_coupling_mm_per_s": -0.39, "Vzz_1e21_V_per_m2": -5.01, "asymmetry": 0.68, "Vzz_axis": "at 53° to its shortest bond (to B)"}, "Ru3": {"isomer_shift_mm_per_s": -0.39, "quadrupole_coupling_mm_per_s": 0.28, "Vzz_1e21_V_per_m2": 3.67, "asymmetry": 0.48, "Vzz_axis": "along c"}}, "mean_isomer_shift_mm_per_s": -0.21}, "structure": {"cell": {"a": 8.587, "b": 9.752, "c": 2.918}, "sites": [["Ti", "4g", 0.16, 0.1826, 0], ["Ru", "2b", 0, 0, 0.5], ["Ru", "4h", 0.0932, 0.7336, 0.5], ["Ru", "4h", 0.174, 0.4435, 0.5], ["B", "4g", 0.0352, 0.5843, 0], ["B", "4g", 0.145, 0.8971, 0]], "relaxed_in": "r²SCAN", "starting_structure": "a guess, made by putting other elements into another crystal's structure, and relaxing or resizing it with learned potentials"}, "ground_state": {"method": "r²SCAN", "program": "dft", "energy_above_hull_meV_per_atom": 3, "magnetic_order": "none"}, "notes_on_the_results": {"notes": ["By Löwdin's projections, Ru1's d orbitals hold 7.26 electrons, and dxy + dx²−y² − (dxz + dyz)/2 − dz² is −0.02, with z along the axis of Vzz; Ru2's d orbitals hold 7.27 electrons, and dxy + dx²−y² − (dxz + dyz)/2 − dz² is −0.04, with z along the axis of Vzz; Ru3's d orbitals hold 7.20 electrons, and dxy + dx²−y² − (dxz + dyz)/2 − dz² is +0.14, with z along the axis of Vzz. These counts move charge from anions to cations, so they compare only between sites with like neighbours, and to about 0.03 electron. A positive imbalance makes Vzz more positive, but uneven p orbitals, which aren't counted, often outweigh it."]}, "run_times": {"this_property": ["r²SCAN single point with electric field gradients, 2 runs (22 atoms): 17 s (400 k-points) and 25 s (800 k-points) on 16 vCPUs (AMD EPYC).", "r²SCAN single point (22 atoms, 400 k-points): 20 s on 16 vCPUs (AMD EPYC).", "Together these used 17 vCPU-minutes."]}}